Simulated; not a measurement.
{"formula": "ScTiP", "space_group": "P4/nmm", "property": "Bader charges", "method": {"name": "r²SCAN, with Bader's analysis of the density", "program": "our DFT code", "known_error": "In our tests on over 100 crystals, our DFT code's and VASP's mean charges of an element differed by 0.01 e in the median, and by about 0.3 e at most, in perchlorates, where our DFT code's match a calculation with all the electrons."}, "notes": ["A Bader charge is not an oxidation state: in a salt it's usually smaller, and in an alloy it also counts how the atoms share the space.", "Our own script averages the atoms' charges, and gives any maximum of the density on a bond between two like atoms of a non-metal or metalloid to those atoms.", "Electrons between the atoms, as in an electride, count as an atom's unless the density has a maximum there."], "caution": "The crystal's structure or ground state is in some doubt; see the notes after the results.", "structure": {"origin_choice": 2, "cell": {"a": 3.748, "c": 7.101}, "sites": [["Sc", "2c", 0.25, 0.25, 0.3568], ["Ti", "2a", 0.75, 0.25, 0], ["P", "2c", 0.25, 0.25, 0.7441]], "relaxed_in": "r²SCAN", "starting_structure": "a calculated one from the Alexandria database"}, "values": {"mean_charges_e": {"Sc": 1.46, "Ti": 0.73, "P": -2.19}, "mean_basin_volumes_Å3": {"Sc": 11.8, "Ti": 12.6, "P": 25.5}}, "ground_state": {"method": "r²SCAN", "program": "our DFT code", "energy_above_hull_meV_per_atom": 0, "magnetic_order": "ferromagnetic", "kind_of_order_is_decided_in_this_method": false}, "notes_on_the_results": {"notes": ["The remaining notes are on the crystal's structure and ground state.", "The magnetic order is undecided, since the lowest states are too close to rank with confidence. DFT often gives a metal weak moments that the real one lacks, so this one's may not be real."]}, "run_times": {"this_property": ["Our DFT code, r²SCAN single point with Bader charges (6 atoms, 1,024 k-points, spin-polarised): 54 s on 4 vCPUs (AMD EPYC)."]}}